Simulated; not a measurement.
{"formula": "Cu2HgSnSe3S", "space_group": "Cm", "property": "quasiparticle band gap", "method": {"name": "G₀W₀ from HSE06 with the DFT code's correction for the incomplete basis, without phonons or spin–orbit coupling", "program": "The DFT code, with the basis correction from", "known_error": "In our tests on 40 compounds of Cu, G₀W₀ from HSE06 with the basis correction and the self-energy's diagonal alone missed 27 measured band gaps by 0.2 eV on average (by 5% in the median) and by 0.9 at worst, and was too wide in 20 and too narrow in 7. It lay from 0.15 eV above to 0.96 eV above the 13 measured optical gaps, which excitons can lower, and differed from them by 14% in the median. Spin–orbit coupling was included in 1 of those tests."}, "notes": ["Spin–orbit coupling on Hg and Sn can narrow the gap by tenths of an eV or more where their p or d states form a band edge, above all a degenerate one.", "The remaining notes are on the crystal's structure and ground state.", "r²SCAN puts Cu's and Ag's filled d levels too high, so such a compound's gap is typically 0.6 to 1.1 eV too narrow, and can close."], "structure": {"cell": {"a": 8.185, "b": 8.199, "c": 6.979, "beta": 125.59}, "sites": [["Cu", "4b", 0, 0.2354, 0], ["Hg", "2a", 0.4898, 0, 0.4815], ["Sn", "2a", 0.9987, 0, 0.4839], ["Se", "2a", 0.611, 0, 0.1987], ["Se", "4b", 0.1371, 0.2431, 0.7715], ["S", "2a", 0.0982, 0, 0.2107]], "relaxed_in": "r²SCAN", "starting_structure": "a calculated one from the Open Quantum Materials Database"}, "values": {"band_gap_eV": 0.51, "gap_type": "direct", "valence_top_at": "Γ", "conduction_bottom_at": "Γ", "least_direct_gap_eV": 0.51, "numerical_error_eV": 0.25, "quasiparticle_weight_at_valence_top": 0.7, "quasiparticle_weight_at_conduction_bottom": 0.74, "gap_between_the_same_states_in_HSE06_eV": 0.41, "gap_between_the_same_states_with_bare_exchange_eV": 6.4, "band_gap_with_spin_orbit_eV": null}, "ground_state": {"method": "r²SCAN", "program": "dft", "energy_above_hull_meV_per_atom": 11, "band_gap_eV": 0.0, "band_gap_with_spin_orbit_eV": 0.0, "magnetic_order": "none"}, "notes_on_the_results": {"notes": ["On 64 k-points, with the screening and the empty bands cut off at 100 eV, G₀W₀'s gap is an unconverged 0.18 eV between the final edge states. Extrapolating the mesh, from 32 and 64 points, changes that by +0.06 eV. The DFT code's own correction for the incomplete basis, taken from two further runs on that finer mesh, one without it and one with it and with the program's own choice of bands and screening cutoff, changes it by +0.28 eV. The numerical error is about ±0.25 eV, mostly from the basis. The basis's share of that error isn't measured for this crystal, but is taken as 40% of the correction, and at least 0.25 eV.", "The compact d levels of Cu converge very slowly with the basis in GW, so where they form a band edge, the gap rests on the DFT code's correction for that basis, and may be off by a few tenths of an eV.", "The gap with spin–orbit coupling isn't given. The coupling's effect is taken from r²SCAN's band edges, and without a hybrid the crystal has hardly any gap.", "As is usual, this G₀W₀ takes only the self-energy's diagonal, and linearises the quasiparticle equation. The weights Z are from the runs without the basis correction.", "The DFT code gives the quasiparticle levels and their correction for the basis, and our own scripts extrapolate them in k-points and interpolate them onto a denser mesh of k-points."]}, "run_times": {"this_property": ["G₀W₀@HSE06 quasiparticle energies with their ground state (8 atoms, 32 k-points, 495 bands, 100 eV screening cutoff): 41 s on 16 vCPUs (AMD EPYC).", "G₀W₀@HSE06 quasiparticle energies with their ground state (8 atoms, 4×4×4 k-mesh, 495 bands, 100 eV screening cutoff): 80 s on 60 vCPUs (Intel Xeon).", "r²SCAN single point with band energies (8 atoms, 245 k-points, bands at 20 k-points): 30 s on 4 vCPUs (AMD EPYC).", "G₀W₀@HSE06 quasiparticle energies without the basis correction, with their ground state (8 atoms, 4×4×4 k-mesh, 495 bands, 100 eV screening cutoff): 4.2 min on 4 vCPUs (Intel Xeon).", "G₀W₀@HSE06 quasiparticle energies with the basis correction, with their ground state (8 atoms, 4×4×4 k-mesh, 321 bands, 100 eV screening cutoff): 3.5 min on 4 vCPUs (Intel Xeon).", "Together these used 2.1 vCPU-hours."]}}